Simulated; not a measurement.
{"formula": "NbWB", "space_group": "Cmcm", "property": "electric field gradients and quadrupole couplings", "method": {"name": "r²SCAN", "program": "dft", "known_error": "In our tests on 74 crystals, 83 quadrupole couplings of various elements lay typically 10% from the measured ones, and within 25% four times in five, though small ones can be far off."}, "notes": ["The gradients are for atoms at rest. Vzz is the tensor's principal value of largest size. A coupling is the size of eQVzz/h, for the isotope's tabulated quadrupole moment Q (Stone, IAEA, INDC(NDS)-0833, 2021).", "Spin–orbit coupling is left out, which can move the gradients at and beside W. In our tests it moved some heavy elements' by next to nothing, and Bi's in Bi₂Se₃ by over half.", "We haven't compared a gradient at W with measurement, so the known error doesn't cover it."], "caution": "Some of these results are doubtful; see the notes after them.", "structure": {"cell": {"a": 3.261, "b": 14.948, "c": 3.178}, "sites": [["Nb", "4c", 0, 0.086, 0.25], ["W", "4c", 0, 0.2995, 0.25], ["B", "4c", 0, 0.4656, 0.25]], "relaxed_in": "r²SCAN", "starting_structure": "a calculated one from the Alexandria database"}, "values": {"sites": {"Nb": {"Vzz_1e21_V_per_m2": 2.19, "asymmetry": 0.11, "isotope": "93Nb", "quadrupole_coupling_size_MHz": 16.9, "highest_NQR_line_MHz": 2.82}, "W": {"Vzz_1e21_V_per_m2": 4.24, "asymmetry": 0.18}, "B": {"Vzz_1e21_V_per_m2": 0.32, "asymmetry": 0.73, "Vzz_axis": "along c", "isotope": "11B", "quadrupole_coupling_size_MHz": 0.312, "highest_NQR_line_MHz": 0.169}}}, "ground_state": {"method": "r²SCAN", "program": "dft", "energy_above_hull_meV_per_atom": 18, "magnetic_order": "none"}, "notes_on_the_results": {"notes": ["By Löwdin's projections, B's p orbital along the axis of Vzz holds 0.81 electrons, and the two across it 0.92 each on average. These counts move charge from anions to cations, so they compare only between sites with like neighbours, and to about 0.03 electron. In our tests an imbalance of under 0.2 electron followed the gradient poorly.", "At Nb and W, a coarser mesh of k-points may change the gradient by up to a quarter, or by 0.04 × 10²¹ V/m² where it is small."]}, "run_times": {"this_property": ["r²SCAN single point with electric field gradients (6 atoms, 5,440 k-points): 14 s on 16 vCPUs (Intel Xeon).", "r²SCAN single point with electric field gradients (6 atoms, 2,520 k-points): 13 s on 4 vCPUs (AMD EPYC).", "r²SCAN single point (6 atoms, 1,200 k-points): 10 s on 4 vCPUs (AMD EPYC).", "Together these used 5.3 vCPU-minutes."]}}